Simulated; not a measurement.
{"formula": "La2AuGa7", "space_group": "P4mm", "property": "electric field gradients and quadrupole couplings", "method": {"name": "r²SCAN", "program": "dft", "known_error": "These runs use's own PAW data, which differ from the ground state's."}, "notes": ["The gradients are for atoms at rest. Vzz is the tensor's principal value of largest size. A coupling is the size of eQVzz/h, for the isotope's tabulated quadrupole moment Q (Stone, IAEA, INDC(NDS)-0833, 2021). A site's number counts its element's sites in the structure's order.", "Spin–orbit coupling is left out, which can move the gradients at and beside Au. In our tests it moved some heavy elements' by next to nothing, and Bi's in Bi₂Se₃ by over half."], "caution": "Some of these results are doubtful; see the notes after them.", "structure": {"cell": {"a": 4.426, "c": 10.451}, "sites": [["La", "1a", 0, 0, 0], ["La", "1b", 0.5, 0.5, 0.4984], ["Au", "1a", 0, 0, 0.3691], ["Ga", "1a", 0, 0, 0.6095], ["Ga", "1b", 0.5, 0.5, 0.1098], ["Ga", "1b", 0.5, 0.5, 0.8736], ["Ga", "2c", 0.5, 0, 0.243], ["Ga", "2c", 0.5, 0, 0.7443]], "relaxed_in": "r²SCAN", "starting_structure": "a calculated one from the Materials Project"}, "values": {"sites": {"La1": {"Vzz_1e21_V_per_m2": 3.13, "asymmetry": 0.0, "isotope": "139La", "quadrupole_coupling_size_MHz": 15.6, "highest_NQR_line_MHz": 3.34}, "La2": {"Vzz_1e21_V_per_m2": 6.77, "asymmetry": 0.0, "isotope": "139La", "quadrupole_coupling_size_MHz": 33.7, "highest_NQR_line_MHz": 7.22}, "Au": {"Vzz_1e21_V_per_m2": -1.13, "asymmetry": 0.0, "Vzz_axis": "along c (towards a neighbouring Ga)", "isotope": "197Au", "quadrupole_coupling_size_MHz": 14.9, "highest_NQR_line_MHz": 7.45}, "Ga1": {"Vzz_1e21_V_per_m2": -2.14, "asymmetry": 0.0, "isotope": "69Ga", "quadrupole_coupling_size_MHz": 8.85, "highest_NQR_line_MHz": 4.42}, "Ga2": {"Vzz_1e21_V_per_m2": -0.57, "asymmetry": 0.0, "isotope": "69Ga", "quadrupole_coupling_size_MHz": 2.34, "highest_NQR_line_MHz": 1.17}, "Ga3": {"Vzz_1e21_V_per_m2": -0.68, "asymmetry": 0.0, "isotope": "69Ga", "quadrupole_coupling_size_MHz": 2.82, "highest_NQR_line_MHz": 1.41}, "Ga4": {"Vzz_1e21_V_per_m2": 6.04, "asymmetry": 0.84, "isotope": "69Ga", "quadrupole_coupling_size_MHz": 25.0, "highest_NQR_line_MHz": 13.9}, "Ga5": {"Vzz_1e21_V_per_m2": -6.82, "asymmetry": 0.03, "isotope": "69Ga", "quadrupole_coupling_size_MHz": 28.2, "highest_NQR_line_MHz": 14.1}}}, "ground_state": {"method": "r²SCAN", "program": "dft", "energy_above_hull_meV_per_atom": 0, "magnetic_order": "none"}, "notes_on_the_results": {"notes": ["At Au, a coarser mesh of k-points changes the gradient by 10%.", "By Löwdin's projections in the DFT code, Au's d orbitals hold 9.51 electrons, and dxy + dx²−y² − (dxz + dyz)/2 − dz² is −0.01, with z along the axis of Vzz. These counts move charge from anions to cations, so they compare only between sites with like neighbours, and to about 0.03 electron. A positive imbalance makes Vzz more positive, but uneven p orbitals, which aren't counted, often outweigh it.", "The gradient at Au is less sure than the known error says. Those of linear gold(I) were 11 to 38% too small, and those of square-planar gold(III) up to 1.9 mm/s off, most of all where the measured one is near zero.", "At La1, La2, Ga1, Ga2, Ga3, Ga4 and Ga5, a coarser mesh of k-points may change the gradient by up to a quarter, or by 0.04 × 10²¹ V/m² where it is small.", "Where the asymmetry is near 1, Vzz's sign and axis say little."]}, "run_times": {"this_property": ["r²SCAN single point with electric field gradients (10 atoms, 1,960 k-points): 5.5 min on 4 vCPUs (Intel Xeon).", "r²SCAN single point with electric field gradients on a coarser k-mesh as a check (10 atoms, 968 k-points): 57 s on 4 vCPUs (Intel Xeon).", "r²SCAN single point (10 atoms, 432 k-points): 48 s on 4 vCPUs (AMD EPYC).", "Together these used 29 vCPU-minutes."]}}